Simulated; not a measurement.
{"material": "amorphous SiO₂/largely crystalline HfO₂ with an oxide layer of 75% Ag and 25% B", "family": "dipole layers between amorphous silica and largely crystalline hafnia", "design": {"dopant": "B", "codopant": "Ag", "share": 75}, "added_cations_1e14_per_cm2": {"Ag": 5.44, "B": 1.81}, "method": "Learned potentials made this structure. NEP89 quenched the two films, and PET-MAD relaxed them, and then, with every mass set to 25 u, melted the middle of the stack at 5000 K, held it at 3200 K for 4.5 ps, cooled it to 1400 K in 9 ps and then to 100 K, and relaxed it. r²SCAN at 500 eV (PAW, Γ point, dipole correction) then relaxed it for up to 12 steps, towards 0.12 eV/Å. Atoms tagged 0 stayed where the potentials put them, and those tagged 2 moved as one body. The undoped stacks' and crystalline oxides' values were calculated beforehand in the DFT code, with the same PAW files. A threshold shift is the vacuum step of a blank, which is the same stack with a layer of HfO₂, less this stack's.", "check_against_measurements": "This method missed its check: for six elements, differences between mean shifts were 0.32 V off, where 0.25 was allowed and predicting no change gives 0.44. That supports a large change's direction, and not its size. The other quantities are unchecked. No measured shift was compared for Ag. No measured shift was compared for B.", "limits": "There is no silicon channel, gate metal or fixed charge, and the layer was put at the interface by hand. The potentials have no explicit long-range electrostatics. PET-MAD's energies favour large dipoles more than r²SCAN's do, so it probably exaggerates differences between layers. The slab's free faces can set its gap. The melt's height is fixed by an assumed volume for each oxide, which the added thickness mostly repeats.", "note": "This is one small glass. Its step scatters from glass to glass by 0.6 to 1.2 V, depending on the layer, so only the mean of many is a prediction. A state's shares are as the DFT code divides it among the atoms, and another division would give other shares.", "zero_of_the_shifts": "The blank only adds HfO₂ to HfO₂, which should shift nothing, yet its vacuum step lies 0.26 ± 0.05 V from that of the stack with no layer, for an unknown cause. So the zero of these shifts is unsure by about that much, and those from the blank were mostly more negative than the measured ones.", "threshold_shift_of_all_cells_V": {"mean": -0.777, "standard_error": 0.094, "cells": 124, "mean_from_the_stack_with_no_layer": -0.51}, "r2SCAN": {"vacuum_step_hafnia_less_silica_eV": -0.537, "slab_gap_eV": 2.606, "highest_filled_state_shares": {"Si": 0.01, "O": 0.36, "Hf": 0.02, "Ag": 0.61, "B": 0.0}, "lowest_empty_state_shares": {"Si": 0.03, "O": 0.4, "Hf": 0.05, "Ag": 0.51, "B": 0.0}, "threshold_shift_V": -0.936, "largest_force_left_eV_per_angstrom": 0.119, "dopants": {"Ag": {"effective_coordination_number": 2.58, "oxygen_bond_angstrom": 2.242, "share_of_its_oxygens_on_Si": 0.4, "share_of_its_oxygens_on_Hf": 0.73}, "B": {"effective_coordination_number": 2.47, "oxygen_bond_angstrom": 1.321, "share_of_its_oxygens_on_Si": 0.2, "share_of_its_oxygens_on_Hf": 0.8}}, "Si_O_Si_bridges": 43, "oxygens_on_one_Si": 10, "O_O_bonds": 0}, "structure_from_the_learned_potentials": {"cell_angstrom": [10.5, 10.5, 28.0], "elements": "Si Si O O O O O Si O O Si O O O Si O O O Si O O Si Si O O O O Si O O O O Si O Si O Si O Si O O O O O Si O Si Si Si O O Si Si O O O O O O Si O O O O O Si O Si Si O Si O O O O Hf O Hf Hf Hf O O O O O O Hf Hf Hf O O O Hf Hf Hf O O O O O Hf O O O O Hf Hf O O Hf O Hf O O O Hf Hf O O O Hf Hf O O Hf O Hf Hf O Hf O Hf O O O O O O O O O O O O O Ag O O Ag O B O Ag Ag O Ag Ag B", "tags": "00011101010000001100100100011011000111101101111110000000010110110001011022212212211211211212211211212222111122221212121212111122212211111111222211111111111111", "positions_angstrom": [[7.484, 8.54, 6.081], [7.099, 0.85, 6.07], [1.597, 6.34, 5.739], [6.604, 2.162, 11.368], [5.075, 6.984, 10.805], [8.073, 10.464, 11.566], [4.735, 9.194, 8.748], [0.793, 10.202, 13.422], [6.748, 2.186, 5.203], [0.08, 10.065, 11.947], [2.865, 2.581, 6.206], [6.34, 3.605, 7.314], [8.898, 7.745, 6.128], [1.711, 3.65, 5.769], [1.023, 4.974, 6.38], [5.766, 0.5, 6.969], [2.971, 6.321, 11.966], [9.547, 2.504, 16.16], [5.43, 6.338, 5.844], [4.28, 2.982, 5.566], [5.298, 4.421, 11.912], [6.027, 9.98, 8.22], [9.657, 0.68, 7.9], [9.527, 10.461, 16.809], [5.428, 6.012, 7.46], [2.886, 7.628, 7.696], [1.308, 4.886, 7.982], [2.112, 5.26, 11.123], [1.122, 6.304, 10.314], [9.919, 5.189, 6.188], [6.653, 0.32, 9.432], [9.789, 1.932, 11.132], [6.574, 5.019, 8.096], [10.076, 2.051, 8.694], [5.82, 3.424, 5.773], [1.625, 2.465, 10.032], [6.646, 0.558, 11.028], [1.314, 4.28, 12.102], [3.68, 7.665, 11.343], [6.456, 7.503, 5.415], [4.228, 2.396, 10.378], [10.068, 4.397, 9.788], [7.07, 8.876, 7.629], [2.288, 0.261, 13.264], [6.046, 5.707, 11.111], [6.478, 4.987, 9.703], [10.335, 1.064, 15.933], [5.13, 2.774, 11.716], [9.551, 0.298, 10.936], [3.097, 2.569, 7.805], [2.08, 8.963, 5.609], [1.762, 10.338, 6.44], [2.645, 7.499, 6.091], [8.332, 1.097, 7.089], [2.472, 10.2, 7.884], [7.482, 9.965, 5.269], [10.321, 6.966, 8.139], [2.862, 8.47, 10.164], [4.007, 6.961, 5.402], [0.391, 5.684, 9.052], [4.602, 2.115, 13.139], [2.395, 1.121, 5.685], [9.581, 10.292, 9.34], [3.028, 4.562, 9.942], [0.201, 0.15, 6.769], [9.241, 6.435, 7.018], [7.943, 5.784, 7.709], [0.048, 2.807, 9.986], [3.154, 8.936, 8.617], [0.664, 8.817, 14.25], [3.025, 2.992, 9.435], [5.884, 4.93, 5.117], [5.554, 4.237, 20.867], [5.557, 7.738, 20.86], [8.082, 0.744, 21.061], [5.439, 7.403, 18.783], [8.079, 7.742, 21.058], [4.298, 0.738, 22.444], [10.459, 0.611, 18.794], [9.548, 4.24, 22.456], [2.828, 7.734, 21.051], [5.406, 10.39, 11.754], [6.167, 6.464, 14.726], [0.307, 0.75, 20.863], [0.899, 5.863, 15.953], [3.579, 6.46, 15.493], [4.299, 4.236, 22.45], [4.929, 7.902, 15.608], [2.69, 9.795, 17.172], [5.588, 2.49, 22.824], [6.566, 9.401, 19.123], [0.303, 4.238, 20.873], [9.548, 7.741, 22.445], [5.748, 0.876, 18.517], [6.11, 4.169, 18.459], [3.148, 2.484, 22.879], [9.342, 7.464, 17.427], [9.296, 2.192, 18.487], [0.339, 9.492, 22.807], [1.473, 9.596, 19.093], [1.716, 9.488, 21.34], [0.306, 7.736, 20.862], [2.832, 0.741, 21.054], [3.149, 9.486, 22.865], [6.843, 0.299, 16.962], [7.98, 9.152, 17.41], [2.551, 6.162, 17.221], [7.255, 6.304, 12.012], [8.398, 5.996, 22.878], [9.551, 0.742, 22.447], [5.558, 0.748, 20.865], [1.712, 2.488, 21.353], [4.518, 5.615, 18.179], [5.587, 9.489, 22.812], [5.953, 9.026, 14.117], [6.964, 5.99, 21.349], [7.424, 7.495, 13.776], [8.079, 4.241, 21.07], [2.329, 4.035, 17.463], [3.149, 5.991, 22.875], [4.214, 10.289, 13.379], [6.966, 9.492, 21.348], [1.225, 0.882, 16.84], [10.455, 0.82, 14.351], [10.274, 7.557, 15.515], [6.702, 2.473, 19.329], [4.296, 7.735, 22.439], [1.711, 5.985, 21.352], [8.4, 9.491, 22.876], [0.267, 7.886, 18.768], [0.338, 5.992, 22.824], [6.964, 2.492, 21.355], [9.322, 9.482, 19.07], [5.23, 2.734, 17.331], [3.904, 0.317, 18.255], [3.785, 9.694, 15.441], [6.843, 6.014, 19.208], [9.191, 6.446, 14.114], [1.334, 8.142, 16.974], [3.806, 8.036, 17.602], [8.4, 2.49, 22.883], [5.587, 5.989, 22.816], [0.34, 2.488, 22.826], [2.828, 4.237, 21.067], [3.75, 8.536, 12.667], [4.108, 5.024, 13.918], [8.38, 8.571, 15.3], [1.589, 2.302, 19.131], [7.145, 0.423, 14.755], [1.548, 6.333, 19.045], [1.972, 3.176, 18.291], [7.927, 3.844, 17.34], [4.959, 2.566, 15.247], [8.593, 4.947, 15.566], [6.366, 7.853, 17.05], [9.516, 5.132, 12.214], [1.212, 4.889, 14.123], [8.884, 2.856, 17.382]]}, "structure_after_r2SCAN": {"cell_angstrom": [10.5, 10.5, 28.0], "elements": "Si Si O O O O O Si O O Si O O O Si O O O Si O O Si Si O O O O Si O O O O Si O Si O Si O Si O O O O O Si O Si Si Si O O Si Si O O O O O O Si O O O O O Si O Si Si O Si O O O O Hf O Hf Hf Hf O O O O O O Hf Hf Hf O O O Hf Hf Hf O O O O O Hf O O O O Hf Hf O O Hf O Hf O O O Hf Hf O O O Hf Hf O O Hf O Hf Hf O Hf O Hf O O O O O O O O O O O O O Ag O O Ag O B O Ag Ag O Ag Ag B", "tags": "00011101010000001100100100011011000111101101111110000000010110110001011022212212211211211212211211212222111122221212121212111122212211111111222211111111111111", "positions_angstrom": [[7.484, 8.54, 6.081], [7.099, 0.85, 6.07], [1.597, 6.34, 5.739], [6.683, 2.218, 11.274], [5.05, 6.995, 10.731], [8.047, 10.463, 11.518], [4.735, 9.194, 8.748], [0.893, 10.312, 13.106], [6.748, 2.186, 5.203], [0.079, 9.973, 11.729], [2.865, 2.581, 6.206], [6.34, 3.605, 7.314], [8.898, 7.745, 6.128], [1.711, 3.65, 5.769], [1.023, 4.974, 6.38], [5.766, 0.5, 6.969], [2.958, 6.356, 11.944], [9.596, 2.752, 15.64], [5.43, 6.338, 5.844], [4.28, 2.982, 5.566], [5.403, 4.5, 11.878], [6.027, 9.98, 8.22], [9.657, 0.68, 7.9], [9.622, 10.738, 16.389], [5.428, 6.012, 7.46], [2.886, 7.628, 7.696], [1.308, 4.886, 7.982], [2.119, 5.285, 11.093], [1.105, 6.32, 10.306], [9.919, 5.189, 6.188], [6.748, 0.381, 9.324], [9.794, 1.902, 11.105], [6.574, 5.019, 8.096], [10.076, 2.051, 8.694], [5.82, 3.424, 5.773], [1.655, 2.464, 10.004], [6.669, 0.622, 10.905], [1.346, 4.234, 12.009], [3.694, 7.691, 11.34], [6.456, 7.503, 5.415], [4.311, 2.498, 10.274], [10.075, 4.385, 9.777], [7.07, 8.876, 7.629], [2.345, 0.382, 12.753], [6.095, 5.788, 11.034], [6.475, 4.959, 9.68], [10.43, 1.324, 15.505], [5.22, 2.876, 11.589], [9.521, 0.287, 10.849], [3.097, 2.569, 7.805], [2.08, 8.963, 5.609], [1.762, 10.338, 6.44], [2.645, 7.499, 6.091], [8.332, 1.097, 7.089], [2.472, 10.2, 7.884], [7.482, 9.965, 5.269], [10.321, 6.966, 8.139], [2.859, 8.501, 10.173], [4.007, 6.961, 5.402], [0.384, 5.681, 9.049], [4.66, 2.178, 12.968], [2.395, 1.121, 5.685], [9.528, 10.264, 9.277], [3.031, 4.608, 9.899], [0.201, 0.15, 6.769], [9.241, 6.435, 7.018], [7.943, 5.784, 7.709], [0.075, 2.799, 9.987], [3.154, 8.936, 8.617], [0.877, 8.99, 14.007], [3.035, 3.037, 9.405], [5.884, 4.93, 5.117], [5.662, 4.529, 20.418], [5.665, 8.029, 20.411], [8.19, 1.035, 20.612], [5.53, 7.694, 18.34], [8.187, 8.034, 20.609], [4.406, 1.029, 21.995], [10.531, 0.912, 18.365], [9.656, 4.531, 22.007], [2.936, 8.026, 20.602], [5.336, 10.472, 11.44], [6.223, 6.799, 14.294], [0.415, 1.042, 20.414], [0.918, 6.068, 15.67], [3.62, 6.71, 15.128], [4.407, 4.527, 22.001], [4.954, 8.173, 15.173], [2.747, 10.052, 16.826], [5.696, 2.781, 22.375], [6.664, 9.679, 18.689], [0.411, 4.529, 20.424], [9.656, 8.032, 21.996], [5.84, 1.155, 18.121], [6.181, 4.45, 18.096], [3.256, 2.775, 22.43], [9.379, 7.723, 17.04], [9.437, 2.516, 17.977], [0.447, 9.784, 22.358], [1.547, 9.885, 18.662], [1.824, 9.78, 20.891], [0.414, 8.028, 20.413], [2.94, 1.032, 20.605], [3.257, 9.777, 22.416], [6.941, 0.618, 16.55], [8.055, 9.451, 16.977], [2.624, 6.412, 16.864], [7.36, 6.472, 11.75], [8.506, 6.287, 22.429], [9.659, 1.033, 21.998], [5.666, 1.039, 20.416], [1.82, 2.779, 20.904], [4.597, 5.893, 17.791], [5.695, 9.78, 22.363], [6.081, 9.382, 13.81], [7.072, 6.282, 20.9], [7.503, 7.865, 13.395], [8.187, 4.532, 20.621], [2.457, 4.268, 16.99], [3.257, 6.282, 22.426], [4.238, 10.484, 13.101], [7.074, 9.784, 20.899], [1.319, 1.175, 16.413], [10.584, 1.0, 13.941], [10.347, 7.749, 15.175], [6.852, 2.747, 18.891], [4.404, 8.026, 21.99], [1.819, 6.276, 20.903], [8.508, 9.782, 22.427], [0.321, 8.158, 18.356], [0.446, 6.284, 22.375], [7.072, 2.783, 20.906], [9.402, 9.779, 18.64], [5.229, 3.0, 17.042], [4.0, 0.571, 17.847], [3.833, 9.992, 15.096], [6.938, 6.3, 18.754], [9.239, 6.724, 13.759], [1.402, 8.37, 16.606], [3.873, 8.299, 17.204], [8.508, 2.782, 22.434], [5.695, 6.28, 22.367], [0.448, 2.779, 22.378], [2.936, 4.528, 20.618], [3.892, 8.545, 12.668], [4.158, 5.095, 13.799], [8.503, 8.867, 14.897], [1.702, 2.57, 18.688], [7.308, 0.797, 14.339], [1.62, 6.599, 18.658], [2.083, 3.416, 17.818], [7.95, 4.07, 16.849], [4.963, 2.693, 15.024], [8.356, 5.303, 15.151], [6.418, 8.171, 16.601], [9.514, 5.208, 12.099], [1.18, 4.855, 14.006], [8.958, 3.13, 16.868]]}, "run_times": ["melt and quench of 2 cells with the learned potential PET-MAD, 64 runs (158 atoms): 3,214 to 6,331 s each on 4 vCPUs (AMD EPYC, Intel Xeon).", "r²SCAN relaxation, 126 runs (158 atoms): 135 to 856 s each on 16 vCPUs (AMD EPYC, Intel Xeon).", "HSE06 single point, 4 runs (158 atoms): 378 to 540 s each on 16 vCPUs (AMD EPYC)."]}